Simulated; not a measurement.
{"formula": "SiO2", "space_group": "C2/m", "property": "elastic stiffness", "method": {"name": "r²SCAN, from the stresses under small strains with the atoms relaxed, at 0 K", "program": "dft", "known_error": "In our tests of r²SCAN on semiconductors and insulators without moments, the bulk modulus was typically 6% from the measured one (167 crystals), and the shear modulus 4%, mostly too high (57)."}, "notes": ["The remaining notes are on the crystal's structure and ground state.", "The gap in r²SCAN is typically 20 to 30% too narrow, by our tests."], "caution": "Some of these results are doubtful; see the notes after them.", "values": {"bulk_modulus_GPa": null, "shear_modulus_GPa": null, "young_modulus_GPa": null, "poisson_ratio": null, "elastically_stable": null, "elastic_constants_GPa": null, "density_g_per_cm3": 1.71}, "measured": ["Measured on SiO2 (α tridymite, C2/c): density 2270 kg/m³.", "Measured on SiO2 (amorphous, fused quartz glass): density 2.2 g/cm³ (293 K).", "Measured on SiO2 (hexagonal): density 2650 kg/m³, or 2.65 g/cm³ (298 K)."], "structure": {"cell": {"a": 14.087, "b": 13.651, "c": 7.443, "beta": 102.4}, "sites": [["Si", "8j", 0.0998, 0.1134, 0.4487], ["Si", "8j", 0.1112, 0.2239, 0.0824], ["Si", "8j", 0.2288, 0.1124, 0.8429], ["O", "4g", 0, 0.2534, 0], ["O", "4h", 0, 0.1506, 0.5], ["O", "4i", 0.0883, 0, 0.3844], ["O", "4i", 0.2583, 0, 0.8904], ["O", "8j", 0.1236, 0.1793, 0.2859], ["O", "8j", 0.1448, 0.1437, 0.9493], ["O", "8j", 0.1763, 0.3211, 0.0906], ["O", "8j", 0.1886, 0.125, 0.6243]], "relaxed_in": "r²SCAN", "starting_structure": "a calculated one from the Materials Project"}, "ground_state": {"method": "r²SCAN", "program": "dft", "energy_above_hull_meV_per_atom": 17, "magnetic_order": "none"}, "notes_on_the_results": {"notes": ["A strain of about 1% moves atoms by up to 0.23 Å, too far for the stresses to be taken as linear in it, so there are no reliable elastic constants. The crystal is very soft along that motion, or unstable. Atoms of the site O6, counting that element's sites in the structure's order, move furthest, one of them roughly along [011], under the strain ε₅ = +1.5%, ε₆ = −1.5% (x along a and y in the plane of a and b).", "A linear fit to the stresses all the same gives, in GPa, C₁₁ = 83.3, C₁₂ = 23.5, C₁₃ = 20.5, C₂₂ = 68.9, C₂₃ = 25.3, C₃₃ = 57.8, C₄₄ = 17.3, C₅₅ = 18.2, C₆₆ = 11.5, C₁₅ = −3.6, C₂₅ = 3.1, C₃₅ = −0.6, C₄₆ = 1.1 (atoms relaxed under strains of about 1%, x along a and y in the plane of a and b). Hill's mean of those gives a bulk modulus of 38.4 GPa and a shear modulus of 17.9 GPa. These numbers may be far off, and don't count as results.", "The remaining notes are on the crystal's structure and ground state.", "The crystal lies 17 meV per atom above another structure of this formula, a measured one (COD 9005017) in space group P3_221."]}, "run_times": {"this_property": ["r²SCAN relaxation in a fixed cell for the elastic constants, 8 runs (36 atoms, 30 k-points): from 16 s (6 steps) to 73 s (13 steps) on 16 vCPUs, summing to 4.8 min."]}}